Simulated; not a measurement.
{"formula": "Na2Ca2F7", "space_group": "P-4m2", "property": "orbital make-up of the electronic states", "method": {"name": "r²SCAN, with Löwdin's projections of the states", "program": "our DFT code", "known_error": "In our tests on 61 crystals, our DFT code and VASP agreed within 0.05 eV on a centre and 1 point on a share nine times in ten, but another choice of orbitals often changes a share by 10 to 60% of itself, and typically moves a centre by 0.1 eV, or by 0.3 for an early metal's d and 0.7 for a metal's p."}, "notes": ["Our DFT code projects the states on free atoms' orbitals, made orthogonal by Löwdin's method, and our own script averages over energy, so counts and shares are approximate.", "A shell's centre is the mean energy of the middle 80% of its filled states, over all its element's atoms, and its marks are the means around their 10% and 90% points. Its count includes its share of the bonds, so a formally empty shell has one too.", "What a shell has below the lowest energy that is counted, as in the 2s bands of N, O and F, is left out, so its count can be short.", "Energies are from the valence-band top, and states are counted down to −12 eV. A shell may have gaps between its marks, so its centre is a mean and needn't be a level. Weight in a distant band can pull a mark far out, and the centre too.", "The shares of the highest filled and the lowest empty state are means over any states that are degenerate with them. Those within 0.3 eV can differ, since a flatter band nearby can outweigh that state.", "The rest of the states lies in shells that aren't named, such as most elements' outer s, or in no orbital, as between the atoms. Most metals' empty p shells aren't projected on, so their neighbours' counts and shares take in part of that weight.", "The empty d shell of Ca is projected on for the shares, and not for the counts.", "The d shell of Ca is wide enough to take in part of the neighbours' states, so its weight in the filled states can be too high.", "The remaining notes are on the crystal's structure and ground state.", "Where the moments lie on non-metals, the gap in r²SCAN can be far narrower than a hybrid functional's.", "r²SCAN can choose the wrong magnetic order, or give one to a crystal that really has none."], "caution": "The crystal's structure or ground state is in some doubt; see the notes after the results.", "structure": {"cell": {"a": 3.955, "c": 9.609}, "sites": [["Na", "2g", 0, 0.5, 0.3757], ["Ca", "2g", 0, 0.5, 0.8599], ["F", "1a", 0, 0, 0], ["F", "1b", 0.5, 0.5, 0], ["F", "1c", 0.5, 0.5, 0.5], ["F", "2e", 0, 0, 0.2782], ["F", "2f", 0.5, 0.5, 0.2692]], "relaxed_in": "r²SCAN", "starting_structure": "a calculated one from the Alexandria database"}, "values": {"filled_shells": {"F 2p": {"electrons_per_atom": 5.7, "centre_eV": -1.34, "lower_mark_eV": -2.6, "upper_mark_eV": -0.3}}, "shares_within_0.3_eV_of_the_valence_band_top_percent": {"F 2p": 98, "Ca 3d": 1, "the rest": 1}, "shares_within_0.3_eV_of_the_conduction_band_bottom_percent": {"F 2p": 98, "Ca 3d": 1, "the rest": 1}, "shares_of_the_highest_filled_state_percent": {"F 2p": 99, "the rest": 1}, "shares_of_the_lowest_empty_state_percent": {"F 2p": 95, "Ca 3d": 2, "the rest": 3}, "other_spins_edge_below_the_valence_band_top_eV": 0.02, "other_spins_edge_above_the_conduction_band_bottom_eV": 6.31, "top_and_bottom_have_opposite_spins": false}, "ground_state": {"method": "r²SCAN", "program": "our DFT code", "energy_above_hull_meV_per_atom": 62, "magnetic_order": "ferromagnetic", "kind_of_order_is_decided_in_this_method": false}, "notes_on_the_results": {"notes": ["The remaining notes are on the crystal's structure and ground state.", "The magnetic order is undecided, since the lowest states are too close to rank with confidence.", "The gap depends on the order: in r²SCAN and on the same k-points, another state, with opposed spins and no net moment, has a gap that is 0.06 eV wider."]}, "run_times": {"this_property": ["Our DFT code, r²SCAN single point with density of states, 2 runs (11 atoms, 192 k-points, 1,176-point k-mesh for the density of states, spin-polarised): 18 to 36 s each on 16 vCPUs.", "Of these, the runs added for the analysis of the shells (methods run: r²SCAN) used 4.8 vCPU-minutes.", "Of these, the runs added for the analysis of the band edges (methods run: r²SCAN) used 9.6 vCPU-minutes.", "A calculation may also rest on runs that weren't added for it."]}}